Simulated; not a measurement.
{"formula": "LaSc2MgCu4", "space_group": "R-3m", "property": "Bader charges", "method": {"name": "r²SCAN, with Bader's analysis of the density", "program": "our DFT code", "known_error": "In our tests on over 100 crystals, our DFT code's and VASP's mean charges of an element differed by 0.01 e in the median, and by about 0.3 e at most, in perchlorates, where our DFT code's match a calculation with all the electrons."}, "notes": ["A Bader charge is not an oxidation state: in a salt it's usually smaller, and in an alloy it also counts how the atoms share the space.", "Our own script averages the atoms' charges, and gives any maximum of the density on a bond between two like atoms of a non-metal or metalloid to those atoms.", "Electrons between the atoms, as in an electride, count as an atom's unless the density has a maximum there."], "values": {"mean_charges_e": {"La": 1.33, "Sc": 1.44, "Mg": 1.51, "Cu": -1.43}, "mean_basin_volumes_Å3": {"La": 24.4, "Sc": 12.5, "Mg": 6.2, "Cu": 24.3}}, "structure": {"cell": {"a": 4.556, "c": 25.467}, "sites": [["La", "3a", 0, 0, 0], ["Sc", "6c", 0, 0, 0.2342], ["Mg", "3b", 0, 0, 0.5], ["Cu", "6c", 0, 0, 0.1205], ["Cu", "6c", 0, 0, 0.4014]], "relaxed_in": "r²SCAN", "starting_structure": "a calculated one from the Alexandria database"}, "ground_state": {"method": "r²SCAN", "program": "our DFT code", "energy_above_hull_meV_per_atom": 86, "magnetic_order": "none"}, "run_times": {"this_property": ["Our DFT code, r²SCAN single point with Bader charges (8 atoms, 722 k-points): 25 s on 4 vCPUs (AMD EPYC)."]}}